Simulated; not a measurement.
{"formula": "NaPrTe2", "space_group": "Fd-3m", "property": "surface energy and band edges", "of": {"face": "(2 1 1)", "terminations": ["0.5 Na (out of NaPrTe2), with Pr0.5Te (out of NaPrTe2) at 1.32 Å, Na0.5PrTe (out of NaPrTe2) at 2.63 Å, Na0.5PrTe2 (out of NaPrTe2) at 3.94 Å and NaPrTe2 at 5.25 Å beneath it as cut", "0.5 Na (out of NaPrTe2), with Na0.5Te (out of NaPrTe2) at 1.32 Å, NaPr0.5Te (out of NaPrTe2) at 2.63 Å, Na0.5PrTe2 (out of NaPrTe2) at 3.94 Å and NaPrTe2 at 5.25 Å beneath it as cut"]}, "method": {"name": "r²SCAN+rVV10 on a slab", "program": "our DFT code"}, "notes": ["The cut isn't flat, but goes round some atoms.", "The cut breaks 10.8 Na–Te (3.24 Å) and 4.9 Pr–Te (3.20 Å) bonds per nm², for the two new faces together.", "The slab's two sides differ, so its energy and stress are their means, and any pair of numbers is in the order of the terminations.", "The slab is bare and stoichiometric. A learned potential (PET-OMat) chose its cut.", "The values leave out spin–orbit coupling.", "The remaining notes are on the crystal's structure and ground state.", "Pr is calculated as trivalent, with its 4f electrons held in the core, so their moment and levels are left out. Its PAW file is pslibrary's, regenerated with an added f projector that was set by agreement with VASP.", "The gap in r²SCAN+rVV10 is typically 20 to 30% too narrow, by our tests.", "With spin–orbit coupling a gap in r²SCAN+rVV10 is usually too narrow, so it needn't be nearer the real one than the gap without.", "The ground state's values with spin–orbit coupling are our DFT code's without it, plus the changes that VASP finds in r²SCAN, since our DFT code can't add it with our PAW files that hold 4f electrons in the core."], "caution": "Some of these results are doubtful; see the notes after them.", "values": {"mean_surface_energy_J_per_m2": null, "ionisation_energy_eV": null, "electron_affinity_eV": null}, "structure": {"origin_choice": 2, "cell": {"a": 12.869}, "sites": [["Na", "16c", 0, 0, 0], ["Pr", "16d", 0.5, 0.5, 0.5], ["Te", "32e", 0.2516, 0.2516, 0.2516]], "relaxed_in": "r²SCAN+rVV10", "starting_structure": "a measured one from the Crystallography Open Database", "slab": {"atoms": 96, "thickness_A": 15.8, "surface_cell": {"a": 9.1, "b": 22.29, "gamma": 90.0}}}, "ground_state": {"method": "r²SCAN+rVV10", "program": "our DFT code", "energy_above_hull_meV_per_atom": 0, "magnetic_order_without_4f_moments": "none"}, "notes_on_the_results": {"notes": ["As cut, the slab seems to have an electric field inside, from a polar cut or from charge that passes between its sides, and it wasn't relaxed. Another termination of this face needn't have one. Such a field tilts a slab's levels, and makes its energy depend on its thickness. So its figures are unreliable, and none is given as a value.", "The remaining notes are on the crystal's structure and ground state.", "The ground state's band edges weren't searched for again with spin–orbit coupling, so its gap with that may be too wide."], "on_the_method": {"known_error": "None applies, since it gives no value."}}, "run_times": {"this_property": ["The learned potential PET-OMat, first guess at the structure, which DFT may not use (16 atoms): 7 s on 4 vCPUs (Intel Xeon).", "The learned potential PET-OMat, screening and relaxations of candidate slabs, 4 runs (at most 128 atoms): from 56 s to 3.9 min (both of those: 1 face) on 16 vCPUs (AMD EPYC), summing to 8.2 min.", "Our DFT code, r²SCAN+rVV10 relaxation in a fixed cell, 8 runs (cell with vacuum): from 20 s (32 atoms, 4 k-points, 4 steps) to 3.9 min (96 atoms, 4 k-points, 5 steps) on 16 vCPUs, summing to 15 min.", "Our DFT code, r²SCAN+rVV10 single point, 23 runs: from 8 s (32 atoms, 9 k-points, cell with vacuum) to 12 min (96 atoms, 18 k-points, cell with vacuum) on 16 vCPUs, summing to 61 min.", "Our DFT code, r²SCAN+rVV10 single point, 4 runs: from 21 s (16 atoms, 36 k-points) to 33 s (16 atoms, 42 k-points) on 4 vCPUs (AMD EPYC), summing to 1.8 min.", "Our DFT code, r²SCAN+rVV10 single point with band energies, 4 runs (cell with vacuum): from 32 s (48 atoms, 9 k-points, bands at 8 k-points) to 6.3 min (96 atoms, 8 k-points, bands at 9 k-points) on 16 vCPUs (AMD EPYC), summing to 14 min.", "Our DFT code, r²SCAN+rVV10 single point with band energies, 2 runs (16 atoms, bands at 1 k-point): 11 s (16 k-points) and 12 s (3×3×3 k-mesh) on 4 vCPUs (AMD EPYC).", "Our DFT code, HSE06 single point, 2 runs: 49 s (16 atoms, 3×3×3 k-mesh) and 13 min (32 atoms, 4 k-points, cell with vacuum) on 16 vCPUs (AMD EPYC).", "Our DFT code, HSE06 single point, 3 runs (64 atoms, cell with vacuum): from 7.5 min (1 k-point) to 56 min (2 k-points) on 32 vCPUs, summing to 72 min.", "Together these used 68 vCPU-hours.", "These runs were for 7 cuts of its faces together."]}}